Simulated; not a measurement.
{"formula": "Fe2VS4", "space_group": "Cm", "property": "a calculation that gave no result", "of": {"calculation": "magnetocrystalline anisotropy", "settings": {"functional": "r2SCAN", "self-consistent": false}}, "method": {"name": "magnetocrystalline anisotropy, for the crystal as relaxed in r²SCAN", "program": "dft"}, "notes": ["The remaining notes are on the crystal's structure and ground state.", "r²SCAN's large moments can open a gap in a chalcogenide or pnictide of Fe, Co or Ni that is really a metal, as FeSe is, though a real gap may also be over twice as wide.", "r²SCAN can choose the wrong magnetic order, or give one to a crystal that really has none."], "caution": "The crystal's structure or ground state is in some doubt; see the notes after the results.", "structure": {"cell": {"a": 12.536, "b": 3.454, "c": 5.974, "beta": 116.49}, "sites": [["Fe", "2a", 0, 0, 0], ["Fe", "2a", 0.2631, 0, 0.3152], ["V", "2a", 0.5137, 0, 0.5993], ["S", "2a", 0.1422, 0, 0.8535], ["S", "2a", 0.3743, 0, 0.7607], ["S", "2a", 0.6235, 0, 0.3295], ["S", "2a", 0.8946, 0, 0.2851]], "relaxed_in": "r²SCAN", "starting_structure": "a calculated one from the Alexandria database"}, "ground_state": {"method": "r²SCAN", "program": "dft", "energy_above_hull_meV_per_atom": 47, "magnetic_order": "antiferromagnetic"}, "notes_on_the_results": {"notes": ["The anisotropy is not settled, since the spins' response to spin–orbit coupling comes out unstable. An unstable response may be the method's fault, or the calculated collinear order may be no minimum.", "The remaining notes are on the crystal's structure and ground state.", "Against the structure on which the magnetic orders were first compared, the lowest one's relaxation strains the crystal by up to 1.9% and shifts atoms by up to 0.10 Å."]}, "run_times": {"this_calculation": ["r²SCAN single point with force-theorem magnetic anisotropy, stopped by an error, 3 runs (14 atoms, 100 k-points, spin-polarised): 64 s to 1.9 min each on 16 vCPUs (AMD EPYC), summing to 4.1 min."]}}